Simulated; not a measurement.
{"formula": "Hg2SeIBr", "space_group": "C2/m", "property": "Bader charges", "method": {"name": "r²SCAN+rVV10, with Bader's analysis of the density", "program": "our DFT code", "known_error": "In our tests on over 100 crystals, our DFT code's and VASP's mean charges of an element differed by 0.01 e in the median, and by about 0.3 e at most, in perchlorates, where our DFT code's match a calculation with all the electrons."}, "notes": ["Sites are numbered by element in the order of the structure's list, and are given only where an element's atoms differ by 0.05 e or more.", "A Bader charge is not an oxidation state: in a salt it's usually smaller, and in an alloy it also counts how the atoms share the space.", "Our own script averages the atoms' charges, and gives any maximum of the density on a bond between two like atoms of a non-metal or metalloid to those atoms.", "The values leave out spin–orbit coupling.", "The remaining notes are on the crystal's structure and ground state.", "The gap in r²SCAN+rVV10 is typically 20 to 30% too narrow, by our tests."], "structure": {"cell": {"a": 13.809, "b": 4.376, "c": 11.624, "beta": 111.8}, "sites": [["Hg", "4i", 0.0608, 0, 0.3672], ["Hg", "4i", 0.3455, 0, 0.1512], ["Se", "4i", 0.4617, 0, 0.7634], ["I", "4i", 0.1748, 0, 0.6211], ["Br", "4i", 0.1512, 0, 0.0532]], "relaxed_in": "r²SCAN+rVV10", "starting_structure": "a calculated one from the Alexandria database"}, "values": {"mean_charges_e": {"Hg": 0.49, "Se": -0.24, "I": -0.35, "Br": -0.4}, "charges_of_unlike_sites_e": {"Hg1": 0.44, "Hg2": 0.54}, "mean_basin_volumes_Å3": {"Hg": 26.3, "Se": 29.9, "I": 45.1, "Br": 35.3}}, "ground_state": {"method": "r²SCAN+rVV10", "program": "our DFT code", "energy_above_hull_meV_per_atom": 52, "magnetic_order": "none"}, "run_times": {"this_property": ["Our DFT code, r²SCAN+rVV10 single point with Bader charges (10 atoms, 120 k-points): 12 s on 16 vCPUs (AMD EPYC)."]}}